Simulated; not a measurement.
{"material": "amorphous Si₀.₆Mg₀.₄O₁.₆ on GaN", "family": "amorphous insulators on GaN and silicon carbide", "design": {"channel": "GaN", "host": "Si", "guest": "Mg", "share": 0.4, "nitrogen": 0}, "what": "one periodic stack of amorphous Si₀.₆Mg₀.₄O₁.₆ and GaN(0001), with two interfaces", "formula": "Ga120Mg20H18N120O89Si30", "method": "Quenched from the melt with the learned potential PET-MAD, and partly relaxed in r²SCAN with the channel's inner planes held. The barriers use this stack's line-up, HSE06 edges for the channel, and dielectric-dependent PBE0 edges for the vibrating glass. The channel is two mirrored halves, whose backs are capped with hydrogen and face each other across a gap.", "check_against_measurements": {"summary": "Barriers for holes were compared with 18 photoemission values from three groups, mostly of simple oxides on GaN. A change of insulator within one group's values was 0.63 eV off, against 1.03 eV for predicting no change, but among the metal oxides alone it was hardly better than predicting no change. Barriers for electrons failed the same check (1.6 eV off, no better than no change), and oxynitrides, the interface's own dipole and the other properties are unchecked.", "properties": {"barrier for holes": {"bar": "missed, with an error in a change of 0.63 eV, where 0.5 was allowed and predicting no change gives 1.03", "least_change_taken_as_resolved": "0.65 eV"}}, "failed": {"barrier for electrons": "an error in a change of 1.63 eV, against a bar of 0.50 and 1.60 for predicting no change"}}, "known_limit": "Against 12 measured cases on GaN and SiC, ten of this method's conduction edges were within about 0.8 eV, as often high as low. MgO's was about 3 eV too low, and that of an oxide of Al and Ti 1.5 eV too high. So a change in the barrier for electrons between insulators was no better than predicting none.", "caveats": ["By our own rule, a cell is partly crystallised if its cations' strongest Bragg peak is over half a perfect crystal's. Glassy ones have 0.15 to 0.4 of it, and some lie between.", "The hybrid's gaps of these glasses can miss those of real films by about 2 eV either way. Silica's is 9.9 eV against a measured 8.9 (Afanas'ev and Stesmans, 2000), and MgO's barriers on GaN are 2.3 eV for holes and 0.1 for electrons, against a measured 1.2 and 2.8 (Supardan and colleagues, 2019)."], "against_photoemission": "This very pair wasn't compared. In the check's SiO₂ on GaN, the barrier for holes is within 0.1 eV of the median of 2 series of measurements (whose values span 1.2 eV). This design may miss by another amount.", "quench_ps": 13.8, "partly_crystallised": false, "strongest_bragg_peak_of_the_cations": 0.256, "barriers_ev": {"electrons": 4.233, "holes": 0.617}, "r2scan_gap_at_one_k_point_ev": 1.125, "largest_force_left_ev_angstrom": 0.112, "structure_from_learned_potential": {"lattice_angstrom": [[9.567, 5.524, 0.0], [-9.567, 5.524, 0.0], [0.0, 0.0, 48.175]], "sites_fractional": [["Ga", 0.0003, 0.5084, 0.5819], ["Ga", 0.1647, 0.8326, 0.5816], ["Ga", 0.0077, 0.0032, 0.5801], ["Ga", 0.1681, 0.3366, 0.5801], ["Ga", 0.326, 0.6602, 0.5833], ["Ga", 0.341, 0.1688, 0.5821], ["Ga", 0.5033, 0.507, 0.5821], ["Ga", 0.6711, 0.8324, 0.5852], ["Ga", 0.5027, 0.0035, 0.5847], ["Ga", 0.671, 0.3356, 0.578], ["Ga", 0.8298, 0.663, 0.5813], ["Ga", 0.8341, 0.1646, 0.5822], ["N", 0.1673, 0.6702, 0.5681], ["N", 0.3355, 0.9994, 0.5696], ["N", 0.1732, 0.1711, 0.5689], ["N", 0.3335, 0.4997, 0.5685], ["N", 0.5, 0.8319, 0.5727], ["N", 0.5044, 0.3386, 0.5693], ["N", 0.667, 0.6714, 0.5676], ["N", 0.8376, 0.9992, 0.5697], ["N", 0.6687, 0.1673, 0.5687], ["N", 0.8321, 0.5001, 0.5667], ["N", 0.9975, 0.8328, 0.5688], ["N", 0.9992, 0.336, 0.5702], ["Ga", 0.167, 0.6673, 0.5282], ["Ga", 0.334, 0.9995, 0.5288], ["Ga", 0.1679, 0.1674, 0.5279], ["Ga", 0.3341, 0.5008, 0.5282], ["Ga", 0.5003, 0.8328, 0.5301], ["Ga", 0.5003, 0.3347, 0.5281], ["Ga", 0.6668, 0.6679, 0.5282], ["Ga", 0.8329, 0.9986, 0.5286], ["Ga", 0.6665, 0.1659, 0.528], ["Ga", 0.8336, 0.5007, 0.5271], ["Ga", 0.9994, 0.8326, 0.5281], ["Ga", 0.9993, 0.334, 0.5287], ["N", 0.0, 0.5, 0.5152], ["N", 0.1667, 0.8333, 0.5152], ["N", 0.0, 0.0, 0.5152], ["N", 0.1667, 0.3333, 0.5152], ["N", 0.3333, 0.6667, 0.5152], ["N", 0.3333, 0.1667, 0.5152], ["N", 0.5, 0.5, 0.5152], ["N", 0.6667, 0.8333, 0.5152], ["N", 0.5, 0.0, 0.5152], ["N", 0.6667, 0.3333, 0.5152], ["N", 0.8333, 0.6667, 0.5152], ["N", 0.8333, 0.1667, 0.5152], ["Ga", 0.0, 0.5, 0.4746], ["Ga", 0.1667, 0.8333, 0.4746], ["Ga", 0.0, 0.0, 0.4746], ["Ga", 0.1667, 0.3333, 0.4746], ["Ga", 0.3333, 0.6667, 0.4746], ["Ga", 0.3333, 0.1667, 0.4746], ["Ga", 0.5, 0.5, 0.4746], ["Ga", 0.6667, 0.8333, 0.4746], ["Ga", 0.5, 0.0, 0.4746], ["Ga", 0.6667, 0.3333, 0.4746], ["Ga", 0.8333, 0.6667, 0.4746], ["Ga", 0.8333, 0.1667, 0.4746], ["N", 0.1667, 0.6667, 0.4613], ["N", 0.3333, 1.0, 0.4613], ["N", 0.1667, 0.1667, 0.4613], ["N", 0.3333, 0.5, 0.4613], ["N", 0.5, 0.8333, 0.4613], ["N", 0.5, 0.3333, 0.4613], ["N", 0.6667, 0.6667, 0.4613], ["N", 0.8333, 1.0, 0.4613], ["N", 0.6667, 0.1667, 0.4613], ["N", 0.8333, 0.5, 0.4613], ["N", 0.0, 0.8333, 0.4613], ["N", 1.0, 0.3333, 0.4613], ["Ga", 0.1667, 0.6667, 0.4207], ["Ga", 0.3333, 1.0, 0.4207], ["Ga", 0.1667, 0.1667, 0.4207], ["Ga", 0.3333, 0.5, 0.4207], ["Ga", 0.5, 0.8333, 0.4207], ["Ga", 0.5, 0.3333, 0.4207], ["Ga", 0.6667, 0.6667, 0.4207], ["Ga", 0.8333, 1.0, 0.4207], ["Ga", 0.6667, 0.1667, 0.4207], ["Ga", 0.8333, 0.5, 0.4207], ["Ga", 0.0, 0.8333, 0.4207], ["Ga", 1.0, 0.3333, 0.4207], ["N", 0.0, 0.5, 0.4074], ["N", 0.1667, 0.8333, 0.4074], ["N", 0.0, 0.0, 0.4074], ["N", 0.1667, 0.3333, 0.4074], ["N", 0.3333, 0.6667, 0.4074], ["N", 0.3333, 0.1667, 0.4074], ["N", 0.5, 0.5, 0.4074], ["N", 0.6667, 0.8333, 0.4074], ["N", 0.5, 0.0, 0.4074], ["N", 0.6667, 0.3333, 0.4074], ["N", 0.8333, 0.6667, 0.4074], ["N", 0.8333, 0.1667, 0.4074], ["Ga", 0.0, 0.5, 0.3668], ["Ga", 0.1667, 0.8333, 0.3668], ["Ga", 0.0, 0.0, 0.3668], ["Ga", 0.1667, 0.3333, 0.3668], ["Ga", 0.3333, 0.6667, 0.3668], ["Ga", 0.3333, 0.1667, 0.3668], ["Ga", 0.5, 0.5, 0.3668], ["Ga", 0.6667, 0.8333, 0.3668], ["Ga", 0.5, 0.0, 0.3668], ["Ga", 0.6667, 0.3333, 0.3668], ["Ga", 0.8333, 0.6667, 0.3668], ["Ga", 0.8333, 0.1667, 0.3668], ["N", 0.1667, 0.6667, 0.3535], ["N", 0.3333, 1.0, 0.3535], ["N", 0.1667, 0.1667, 0.3535], ["N", 0.3333, 0.5, 0.3535], ["N", 0.5, 0.8333, 0.3535], ["N", 0.5, 0.3333, 0.3535], ["N", 0.6667, 0.6667, 0.3535], ["N", 0.8333, 1.0, 0.3535], ["N", 0.6667, 0.1667, 0.3535], ["N", 0.8333, 0.5, 0.3535], ["N", 0.0, 0.8333, 0.3535], ["N", 1.0, 0.3333, 0.3535], ["H", 0.3333, 1.0, 0.3323], ["H", 0.1667, 0.1667, 0.3323], ["H", 0.3333, 0.5, 0.3323], ["H", 0.5, 0.8333, 0.3323], ["H", 0.6667, 0.6667, 0.3323], ["H", 0.6667, 0.1667, 0.3323], ["H", 0.8333, 0.5, 0.3323], ["H", 0.0, 0.8333, 0.3323], ["H", 1.0, 0.3333, 0.3323], ["Ga", 0.0003, 0.4991, 0.0011], ["Ga", 0.1793, 0.8337, 0.9963], ["Ga", 0.0027, 0.0005, 0.9993], ["Ga", 0.1708, 0.3323, 0.9993], ["Ga", 0.3352, 0.6676, 0.0061], ["Ga", 0.3342, 0.1633, 0.0022], ["Ga", 0.5031, 0.5024, 0.9984], ["Ga", 0.6708, 0.8293, 0.0006], ["Ga", 0.5009, 0.0025, 1.0], ["Ga", 0.67, 0.3322, 0.002], ["Ga", 0.8297, 0.6616, 0.9992], ["Ga", 0.8339, 0.1633, 0.9997], ["N", 0.1674, 0.6658, 0.0137], ["N", 0.3347, 0.9972, 0.0141], ["N", 0.1662, 0.1661, 0.0143], ["N", 0.3336, 0.499, 0.0133], ["N", 0.5033, 0.8352, 0.0126], ["N", 0.5025, 0.3337, 0.0125], ["N", 0.6679, 0.6625, 0.0145], ["N", 0.8378, 0.0009, 0.0134], ["N", 0.6711, 0.1666, 0.0143], ["N", 0.8342, 0.4993, 0.0145], ["N", 0.0052, 0.831, 0.0094], ["N", 0.0026, 0.3311, 0.0118], ["Ga", 0.1656, 0.6672, 0.0545], ["Ga", 0.3332, 0.999, 0.054], ["Ga", 0.166, 0.1664, 0.0542], ["Ga", 0.3335, 0.4983, 0.0544], ["Ga", 0.5022, 0.8353, 0.0543], ["Ga", 0.5006, 0.334, 0.0537], ["Ga", 0.6669, 0.6656, 0.0541], ["Ga", 0.8345, 0.0007, 0.0538], ["Ga", 0.6676, 0.1668, 0.0543], ["Ga", 0.8331, 0.5002, 0.0544], ["Ga", 0.0011, 0.833, 0.0525], ["Ga", 0.0003, 0.3325, 0.0534], ["N", 0.0, 0.5, 0.0672], ["N", 0.1667, 0.8333, 0.0672], ["N", 0.0, 0.0, 0.0672], ["N", 0.1667, 0.3333, 0.0672], ["N", 0.3333, 0.6667, 0.0672], ["N", 0.3333, 0.1667, 0.0672], ["N", 0.5, 0.5, 0.0672], ["N", 0.6667, 0.8333, 0.0672], ["N", 0.5, 0.0, 0.0672], ["N", 0.6667, 0.3333, 0.0672], ["N", 0.8333, 0.6667, 0.0672], ["N", 0.8333, 0.1667, 0.0672], ["Ga", 0.0, 0.5, 0.1078], ["Ga", 0.1667, 0.8333, 0.1078], ["Ga", 0.0, 0.0, 0.1078], ["Ga", 0.1667, 0.3333, 0.1078], ["Ga", 0.3333, 0.6667, 0.1078], ["Ga", 0.3333, 0.1667, 0.1078], ["Ga", 0.5, 0.5, 0.1078], ["Ga", 0.6667, 0.8333, 0.1078], ["Ga", 0.5, 0.0, 0.1078], ["Ga", 0.6667, 0.3333, 0.1078], ["Ga", 0.8333, 0.6667, 0.1078], ["Ga", 0.8333, 0.1667, 0.1078], ["N", 0.1667, 0.6667, 0.1211], ["N", 0.3333, 1.0, 0.1211], ["N", 0.1667, 0.1667, 0.1211], ["N", 0.3333, 0.5, 0.1211], ["N", 0.5, 0.8333, 0.1211], ["N", 0.5, 0.3333, 0.1211], ["N", 0.6667, 0.6667, 0.1211], ["N", 0.8333, 1.0, 0.1211], ["N", 0.6667, 0.1667, 0.1211], ["N", 0.8333, 0.5, 0.1211], ["N", 0.0, 0.8333, 0.1211], ["N", 1.0, 0.3333, 0.1211], ["Ga", 0.1667, 0.6667, 0.1617], ["Ga", 0.3333, 1.0, 0.1617], ["Ga", 0.1667, 0.1667, 0.1617], ["Ga", 0.3333, 0.5, 0.1617], ["Ga", 0.5, 0.8333, 0.1617], ["Ga", 0.5, 0.3333, 0.1617], ["Ga", 0.6667, 0.6667, 0.1617], ["Ga", 0.8333, 1.0, 0.1617], ["Ga", 0.6667, 0.1667, 0.1617], ["Ga", 0.8333, 0.5, 0.1617], ["Ga", 0.0, 0.8333, 0.1617], ["Ga", 1.0, 0.3333, 0.1617], ["N", 0.0, 0.5, 0.175], ["N", 0.1667, 0.8333, 0.175], ["N", 0.0, 0.0, 0.175], ["N", 0.1667, 0.3333, 0.175], ["N", 0.3333, 0.6667, 0.175], ["N", 0.3333, 0.1667, 0.175], ["N", 0.5, 0.5, 0.175], ["N", 0.6667, 0.8333, 0.175], ["N", 0.5, 0.0, 0.175], ["N", 0.6667, 0.3333, 0.175], ["N", 0.8333, 0.6667, 0.175], ["N", 0.8333, 0.1667, 0.175], ["Ga", 0.0, 0.5, 0.2156], ["Ga", 0.1667, 0.8333, 0.2156], ["Ga", 0.0, 0.0, 0.2156], ["Ga", 0.1667, 0.3333, 0.2156], ["Ga", 0.3333, 0.6667, 0.2156], ["Ga", 0.3333, 0.1667, 0.2156], ["Ga", 0.5, 0.5, 0.2156], ["Ga", 0.6667, 0.8333, 0.2156], ["Ga", 0.5, 0.0, 0.2156], ["Ga", 0.6667, 0.3333, 0.2156], ["Ga", 0.8333, 0.6667, 0.2156], ["Ga", 0.8333, 0.1667, 0.2156], ["N", 0.1667, 0.6667, 0.2289], ["N", 0.3333, 1.0, 0.2289], ["N", 0.1667, 0.1667, 0.2289], ["N", 0.3333, 0.5, 0.2289], ["N", 0.5, 0.8333, 0.2289], ["N", 0.5, 0.3333, 0.2289], ["N", 0.6667, 0.6667, 0.2289], ["N", 0.8333, 1.0, 0.2289], ["N", 0.6667, 0.1667, 0.2289], ["N", 0.8333, 0.5, 0.2289], ["N", 0.0, 0.8333, 0.2289], ["N", 1.0, 0.3333, 0.2289], ["H", 0.3333, 1.0, 0.2501], ["H", 0.1667, 0.1667, 0.2501], ["H", 0.3333, 0.5, 0.2501], ["H", 0.5, 0.8333, 0.2501], ["H", 0.6667, 0.6667, 0.2501], ["H", 0.6667, 0.1667, 0.2501], ["H", 0.8333, 0.5, 0.2501], ["H", 0.0, 0.8333, 0.2501], ["H", 1.0, 0.3333, 0.2501], ["O", 0.3591, 0.8137, 0.9109], ["O", 0.6668, 0.6192, 0.6645], ["O", 0.0062, 0.1476, 0.6638], ["O", 0.6, 0.1611, 0.7281], ["Mg", 0.9986, 0.8701, 0.8575], ["O", 0.0607, 0.6158, 0.7386], ["Si", 0.8882, 0.453, 0.6428], ["O", 0.2632, 0.8307, 0.9632], ["O", 0.7135, 0.3312, 0.9612], ["O", 0.13, 0.8327, 0.6185], ["O", 0.3795, 0.9209, 0.7923], ["O", 0.656, 0.9171, 0.8025], ["Mg", 0.0526, 0.2882, 0.7469], ["Mg", 0.2992, 0.1826, 0.836], ["O", 0.3492, 0.7657, 0.8544], ["Si", 0.6596, 0.6506, 0.632], ["O", 0.2391, 0.9994, 0.6605], ["Mg", 0.1591, 0.5545, 0.8552], ["O", 0.7043, 0.8238, 0.9651], ["O", 0.7008, 0.8163, 0.6242], ["O", 0.9483, 0.6834, 0.8766], ["O", 0.6592, 0.162, 0.917], ["O", 0.2976, 0.1412, 0.9655], ["O", 0.3347, 0.0819, 0.7632], ["Si", 0.5331, 0.5377, 0.8741], ["O", 0.3321, 0.6852, 0.7476], ["O", 0.7112, 0.2791, 0.8703], ["Mg", 0.3673, 0.4233, 0.9329], ["O", 0.5828, 0.6854, 0.7521], ["O", 0.8631, 0.7159, 0.7027], ["Mg", 0.4521, 0.8202, 0.8168], ["Si", 0.7936, 0.3145, 0.8404], ["O", 0.8507, 0.4985, 0.917], ["O", 0.7963, 0.9148, 0.6892], ["Si", 0.1697, 0.4718, 0.6396], ["Mg", 0.5648, 0.3837, 0.8138], ["O", 0.1592, 0.1855, 0.7579], ["O", 0.6989, 0.1347, 0.7737], ["O", 0.8753, 0.9453, 0.8657], ["O", 0.7953, 0.6039, 0.9617], ["O", 0.7737, 0.6235, 0.6169], ["O", 0.2797, 0.8669, 0.7243], ["O", 0.5749, 0.4408, 0.8565], ["O", 0.4481, 0.1718, 0.8149], ["O", 0.2366, 0.2064, 0.9187], ["Mg", 0.5292, 0.2718, 0.7088], ["Si", 0.3667, 0.1658, 0.6516], ["O", 0.1845, 0.0184, 0.8086], ["O", 0.5372, 0.0454, 0.6214], ["Si", 0.8625, 0.6903, 0.795], ["O", 0.029, 0.4161, 0.7727], ["O", 0.6755, 0.6884, 0.8676], ["O", 0.9288, 0.1364, 0.7949], ["O", 0.9582, 0.5464, 0.6159], ["Mg", 0.7831, 0.5726, 0.8521], ["Si", 0.2944, 0.1153, 0.8992], ["Mg", 0.0309, 0.0248, 0.7854], ["O", 0.496, 0.5231, 0.9619], ["O", 0.1498, 0.3238, 0.621], ["O", 0.4556, 0.3515, 0.7556], ["O", 0.496, 0.2122, 0.6705], ["Si", 0.6739, 0.1679, 0.9498], ["Si", 0.1233, 0.1911, 0.6413], ["O", 0.4642, 0.2176, 0.8964], ["O", 0.6979, 0.0797, 0.6666], ["Si", 0.9628, 0.5108, 0.7628], ["Si", 0.9142, 0.8717, 0.6913], ["Mg", 0.4559, 0.9749, 0.7497], ["Mg", 0.8093, 0.9917, 0.6515], ["Mg", 0.6172, 0.528, 0.749], ["O", 0.2101, 0.4801, 0.8232], ["O", 0.5941, 0.8628, 0.8815], ["O", 0.1969, 0.317, 0.9608], ["Mg", 0.2279, 0.9809, 0.7046], ["O", 0.8051, 0.1162, 0.6191], ["O", 0.556, 0.8868, 0.7275], ["O", 0.5056, 0.5488, 0.6188], ["O", 0.0155, 0.423, 0.652], ["O", 0.9503, 0.6163, 0.784], ["Mg", 0.1517, 0.192, 0.698], ["O", 0.6524, 0.4724, 0.7099], ["O", 0.7441, 0.1624, 0.8262], ["O", 0.39, 0.523, 0.8608], ["O", 0.0216, 0.0429, 0.9594], ["O", 0.5309, 0.058, 0.964], ["O", 0.9835, 0.5116, 0.9641], ["Mg", 0.6566, 0.6653, 0.939], ["Si", 0.2191, 0.7018, 0.7279], ["Si", 0.4432, 0.8569, 0.8805], ["O", 0.8967, 0.7306, 0.8272], ["O", 0.0552, 0.9863, 0.7061], ["O", 0.9607, 0.8579, 0.6582], ["Si", 0.7466, 0.2272, 0.7453], ["O", 0.7464, 0.3073, 0.6322], ["O", 0.7668, 0.8357, 0.9143], ["Si", 0.2739, 0.5178, 0.6971], ["O", 0.9614, 0.3919, 0.8417], ["O", 0.5166, 0.5281, 0.9076], ["O", 0.8406, 0.5152, 0.6683], ["O", 0.0856, 0.7313, 0.9237], ["Si", 0.3361, 0.0406, 0.7967], ["O", 0.3175, 0.1798, 0.716], ["O", 0.3696, 0.3659, 0.8173], ["O", 0.8568, 0.1926, 0.7295], ["O", 0.0844, 0.0491, 0.6214], ["O", 0.8826, 0.8306, 0.7794], ["O", 0.8074, 0.3951, 0.7506], ["O", 0.489, 0.0208, 0.8748], ["Si", 0.3655, 0.5049, 0.8262], ["Si", 0.4856, 0.7208, 0.7336], ["Si", 0.5819, 0.1727, 0.8888], ["O", 0.6932, 0.5777, 0.7894], ["Si", 0.9981, 0.613, 0.9001], ["O", 0.7515, 0.4153, 0.8246], ["Mg", 0.8282, 0.9773, 0.9428], ["O", 0.8027, 0.1421, 0.9599], ["O", 0.2368, 0.5911, 0.6169], ["O", 0.2651, 0.2355, 0.6593], ["Si", 0.7346, 0.8444, 0.8817], ["Si", 0.7528, 0.5739, 0.6861], ["O", 0.1803, 0.3705, 0.7132], ["O", 0.3793, 0.1828, 0.6187], ["Si", 0.8446, 0.4956, 0.9501], ["O", 0.2724, 0.4844, 0.664], ["Mg", 0.7131, 0.0266, 0.7053], ["Mg", 0.653, 0.7452, 0.7899], ["Si", 0.1005, 0.9204, 0.6401], ["Si", 0.7603, 0.082, 0.7997], ["Si", 0.3149, 0.2102, 0.75], ["Mg", 0.0325, 0.3418, 0.8095], ["O", 0.2128, 0.6247, 0.6986], ["O", 0.2129, 0.0737, 0.8701], ["O", 0.4742, 0.6502, 0.8113], ["O", 0.2659, 0.9869, 0.919], ["Si", 0.2482, 0.8391, 0.9295], ["O", 0.4354, 0.6091, 0.7073], ["Si", 0.1809, 0.1655, 0.9513], ["Si", 0.6856, 0.1375, 0.637], ["O", 0.0881, 0.5466, 0.8906]]}, "structure_after_r2scan": {"lattice_angstrom": [[9.567, 5.524, 0.0], [-9.567, 5.524, 0.0], [0.0, 0.0, 48.175]], "sites_fractional": [["Ga", 0.9995, 0.5088, 0.5825], ["Ga", 0.1624, 0.8324, 0.5819], ["Ga", 0.0051, 0.0019, 0.5806], ["Ga", 0.1649, 0.3349, 0.5805], ["Ga", 0.3225, 0.6574, 0.5836], ["Ga", 0.3387, 0.1685, 0.5824], ["Ga", 0.5007, 0.5053, 0.5821], ["Ga", 0.6684, 0.831, 0.5852], ["Ga", 0.4989, 0.0019, 0.5842], ["Ga", 0.6708, 0.3349, 0.5801], ["Ga", 0.8269, 0.6608, 0.5817], ["Ga", 0.8304, 0.1633, 0.5823], ["N", 0.1657, 0.6705, 0.5682], ["N", 0.3325, 0.9991, 0.5695], ["N", 0.1704, 0.1698, 0.569], ["N", 0.3305, 0.4977, 0.5685], ["N", 0.4969, 0.8298, 0.5726], ["N", 0.5039, 0.3374, 0.5697], ["N", 0.6647, 0.6703, 0.5676], ["N", 0.8353, 0.9984, 0.5698], ["N", 0.6659, 0.1665, 0.5686], ["N", 0.8301, 0.4988, 0.567], ["N", 0.9948, 0.8319, 0.5689], ["N", 0.9965, 0.3353, 0.5702], ["Ga", 0.1668, 0.6674, 0.5284], ["Ga", 0.3335, 0.9994, 0.5289], ["Ga", 0.1677, 0.1673, 0.5282], ["Ga", 0.3337, 0.5005, 0.5283], ["Ga", 0.4997, 0.8324, 0.5302], ["Ga", 0.501, 0.3347, 0.5287], ["Ga", 0.6666, 0.6678, 0.5284], ["Ga", 0.8328, 0.9986, 0.5289], ["Ga", 0.6663, 0.1664, 0.5283], ["Ga", 0.8329, 0.5001, 0.5276], ["Ga", 0.9988, 0.8324, 0.5284], ["Ga", 0.9989, 0.3341, 0.5289], ["N", 0.0, 0.5, 0.5152], ["N", 0.1667, 0.8333, 0.5152], ["N", 0.0, 0.0, 0.5152], ["N", 0.1667, 0.3333, 0.5152], ["N", 0.3333, 0.6667, 0.5152], ["N", 0.3333, 0.1667, 0.5152], ["N", 0.5, 0.5, 0.5152], ["N", 0.6667, 0.8333, 0.5152], ["N", 0.5, 0.0, 0.5152], ["N", 0.6667, 0.3333, 0.5152], ["N", 0.8333, 0.6667, 0.5152], ["N", 0.8333, 0.1667, 0.5152], ["Ga", 0.0, 0.5, 0.4746], ["Ga", 0.1667, 0.8333, 0.4746], ["Ga", 0.0, 0.0, 0.4746], ["Ga", 0.1667, 0.3333, 0.4746], ["Ga", 0.3333, 0.6667, 0.4746], ["Ga", 0.3333, 0.1667, 0.4746], ["Ga", 0.5, 0.5, 0.4746], ["Ga", 0.6667, 0.8333, 0.4746], ["Ga", 0.5, 0.0, 0.4746], ["Ga", 0.6667, 0.3333, 0.4746], ["Ga", 0.8333, 0.6667, 0.4746], ["Ga", 0.8333, 0.1667, 0.4746], ["N", 0.1667, 0.6667, 0.4613], ["N", 0.3333, 1.0, 0.4613], ["N", 0.1667, 0.1667, 0.4613], ["N", 0.3333, 0.5, 0.4613], ["N", 0.5, 0.8333, 0.4613], ["N", 0.5, 0.3333, 0.4613], ["N", 0.6667, 0.6667, 0.4613], ["N", 0.8333, 1.0, 0.4613], ["N", 0.6667, 0.1667, 0.4613], ["N", 0.8333, 0.5, 0.4613], ["N", 0.0, 0.8333, 0.4613], ["N", 1.0, 0.3333, 0.4613], ["Ga", 0.1667, 0.6667, 0.4207], ["Ga", 0.3333, 1.0, 0.4207], ["Ga", 0.1667, 0.1667, 0.4207], ["Ga", 0.3333, 0.5, 0.4207], ["Ga", 0.5, 0.8333, 0.4207], ["Ga", 0.5, 0.3333, 0.4207], ["Ga", 0.6667, 0.6667, 0.4207], ["Ga", 0.8333, 1.0, 0.4207], ["Ga", 0.6667, 0.1667, 0.4207], ["Ga", 0.8333, 0.5, 0.4207], ["Ga", 0.0, 0.8333, 0.4207], ["Ga", 1.0, 0.3333, 0.4207], ["N", 0.0, 0.5, 0.4074], ["N", 0.1667, 0.8333, 0.4074], ["N", 0.0, 0.0, 0.4074], ["N", 0.1667, 0.3333, 0.4074], ["N", 0.3333, 0.6667, 0.4074], ["N", 0.3333, 0.1667, 0.4074], ["N", 0.5, 0.5, 0.4074], ["N", 0.6667, 0.8333, 0.4074], ["N", 0.5, 0.0, 0.4074], ["N", 0.6667, 0.3333, 0.4074], ["N", 0.8333, 0.6667, 0.4074], ["N", 0.8333, 0.1667, 0.4074], ["Ga", 0.0, 0.5, 0.3668], ["Ga", 0.1667, 0.8333, 0.3668], ["Ga", 0.0, 0.0, 0.3668], ["Ga", 0.1667, 0.3333, 0.3668], ["Ga", 0.3333, 0.6667, 0.3668], ["Ga", 0.3333, 0.1667, 0.3668], ["Ga", 0.5, 0.5, 0.3668], ["Ga", 0.6667, 0.8333, 0.3668], ["Ga", 0.5, 0.0, 0.3668], ["Ga", 0.6667, 0.3333, 0.3668], ["Ga", 0.8333, 0.6667, 0.3668], ["Ga", 0.8333, 0.1667, 0.3668], ["N", 0.1667, 0.6667, 0.3535], ["N", 0.3333, 1.0, 0.3535], ["N", 0.1667, 0.1667, 0.3535], ["N", 0.3333, 0.5, 0.3535], ["N", 0.5, 0.8333, 0.3535], ["N", 0.5, 0.3333, 0.3535], ["N", 0.6667, 0.6667, 0.3535], ["N", 0.8333, 1.0, 0.3535], ["N", 0.6667, 0.1667, 0.3535], ["N", 0.8333, 0.5, 0.3535], ["N", 0.0, 0.8333, 0.3535], ["N", 1.0, 0.3333, 0.3535], ["H", 0.3333, 1.0, 0.3323], ["H", 0.1667, 0.1667, 0.3323], ["H", 0.3333, 0.5, 0.3323], ["H", 0.5, 0.8333, 0.3323], ["H", 0.6667, 0.6667, 0.3323], ["H", 0.6667, 0.1667, 0.3323], ["H", 0.8333, 0.5, 0.3323], ["H", 0.0, 0.8333, 0.3323], ["H", 1.0, 0.3333, 0.3323], ["Ga", 0.9989, 0.4996, 0.0008], ["Ga", 0.1776, 0.834, 0.9962], ["Ga", 0.0011, 0.0011, 0.9991], ["Ga", 0.1698, 0.3327, 0.9996], ["Ga", 0.3342, 0.6683, 0.0051], ["Ga", 0.3324, 0.1633, 0.0021], ["Ga", 0.5025, 0.5035, 0.9984], ["Ga", 0.6698, 0.8299, 0.0003], ["Ga", 0.4995, 0.0032, 0.9999], ["Ga", 0.6691, 0.3328, 0.0018], ["Ga", 0.8285, 0.6621, 0.9991], ["Ga", 0.8321, 0.1634, 0.9995], ["N", 0.1665, 0.666, 0.0135], ["N", 0.3334, 0.9974, 0.0141], ["N", 0.1648, 0.1661, 0.0145], ["N", 0.3328, 0.5001, 0.0134], ["N", 0.5023, 0.8357, 0.0125], ["N", 0.5014, 0.334, 0.0124], ["N", 0.6674, 0.6636, 0.0145], ["N", 0.8367, 0.0015, 0.0134], ["N", 0.6701, 0.1676, 0.0144], ["N", 0.833, 0.4995, 0.0146], ["N", 0.004, 0.8318, 0.0095], ["N", 0.0012, 0.3315, 0.0119], ["Ga", 0.1655, 0.6671, 0.0542], ["Ga", 0.333, 0.9991, 0.0539], ["Ga", 0.1657, 0.1663, 0.0542], ["Ga", 0.3333, 0.4987, 0.0542], ["Ga", 0.5019, 0.8352, 0.054], ["Ga", 0.5006, 0.334, 0.0535], ["Ga", 0.667, 0.6658, 0.054], ["Ga", 0.8345, 0.0008, 0.0536], ["Ga", 0.6676, 0.167, 0.0542], ["Ga", 0.8329, 0.5003, 0.0543], ["Ga", 0.0009, 0.8331, 0.0522], ["Ga", 0.0, 0.3325, 0.0531], ["N", 0.0, 0.5, 0.0672], ["N", 0.1667, 0.8333, 0.0672], ["N", 0.0, 0.0, 0.0672], ["N", 0.1667, 0.3333, 0.0672], ["N", 0.3333, 0.6667, 0.0672], ["N", 0.3333, 0.1667, 0.0672], ["N", 0.5, 0.5, 0.0672], ["N", 0.6667, 0.8333, 0.0672], ["N", 0.5, 0.0, 0.0672], ["N", 0.6667, 0.3333, 0.0672], ["N", 0.8333, 0.6667, 0.0672], ["N", 0.8333, 0.1667, 0.0672], ["Ga", 0.0, 0.5, 0.1078], ["Ga", 0.1667, 0.8333, 0.1078], ["Ga", 0.0, 0.0, 0.1078], ["Ga", 0.1667, 0.3333, 0.1078], ["Ga", 0.3333, 0.6667, 0.1078], ["Ga", 0.3333, 0.1667, 0.1078], ["Ga", 0.5, 0.5, 0.1078], ["Ga", 0.6667, 0.8333, 0.1078], ["Ga", 0.5, 0.0, 0.1078], ["Ga", 0.6667, 0.3333, 0.1078], ["Ga", 0.8333, 0.6667, 0.1078], ["Ga", 0.8333, 0.1667, 0.1078], ["N", 0.1667, 0.6667, 0.1211], ["N", 0.3333, 1.0, 0.1211], ["N", 0.1667, 0.1667, 0.1211], ["N", 0.3333, 0.5, 0.1211], ["N", 0.5, 0.8333, 0.1211], ["N", 0.5, 0.3333, 0.1211], ["N", 0.6667, 0.6667, 0.1211], ["N", 0.8333, 1.0, 0.1211], ["N", 0.6667, 0.1667, 0.1211], ["N", 0.8333, 0.5, 0.1211], ["N", 0.0, 0.8333, 0.1211], ["N", 1.0, 0.3333, 0.1211], ["Ga", 0.1667, 0.6667, 0.1617], ["Ga", 0.3333, 1.0, 0.1617], ["Ga", 0.1667, 0.1667, 0.1617], ["Ga", 0.3333, 0.5, 0.1617], ["Ga", 0.5, 0.8333, 0.1617], ["Ga", 0.5, 0.3333, 0.1617], ["Ga", 0.6667, 0.6667, 0.1617], ["Ga", 0.8333, 1.0, 0.1617], ["Ga", 0.6667, 0.1667, 0.1617], ["Ga", 0.8333, 0.5, 0.1617], ["Ga", 0.0, 0.8333, 0.1617], ["Ga", 1.0, 0.3333, 0.1617], ["N", 0.0, 0.5, 0.175], ["N", 0.1667, 0.8333, 0.175], ["N", 0.0, 0.0, 0.175], ["N", 0.1667, 0.3333, 0.175], ["N", 0.3333, 0.6667, 0.175], ["N", 0.3333, 0.1667, 0.175], ["N", 0.5, 0.5, 0.175], ["N", 0.6667, 0.8333, 0.175], ["N", 0.5, 0.0, 0.175], ["N", 0.6667, 0.3333, 0.175], ["N", 0.8333, 0.6667, 0.175], ["N", 0.8333, 0.1667, 0.175], ["Ga", 0.0, 0.5, 0.2156], ["Ga", 0.1667, 0.8333, 0.2156], ["Ga", 0.0, 0.0, 0.2156], ["Ga", 0.1667, 0.3333, 0.2156], ["Ga", 0.3333, 0.6667, 0.2156], ["Ga", 0.3333, 0.1667, 0.2156], ["Ga", 0.5, 0.5, 0.2156], ["Ga", 0.6667, 0.8333, 0.2156], ["Ga", 0.5, 0.0, 0.2156], ["Ga", 0.6667, 0.3333, 0.2156], ["Ga", 0.8333, 0.6667, 0.2156], ["Ga", 0.8333, 0.1667, 0.2156], ["N", 0.1667, 0.6667, 0.2289], ["N", 0.3333, 1.0, 0.2289], ["N", 0.1667, 0.1667, 0.2289], ["N", 0.3333, 0.5, 0.2289], ["N", 0.5, 0.8333, 0.2289], ["N", 0.5, 0.3333, 0.2289], ["N", 0.6667, 0.6667, 0.2289], ["N", 0.8333, 1.0, 0.2289], ["N", 0.6667, 0.1667, 0.2289], ["N", 0.8333, 0.5, 0.2289], ["N", 0.0, 0.8333, 0.2289], ["N", 1.0, 0.3333, 0.2289], ["H", 0.3333, 1.0, 0.2501], ["H", 0.1667, 0.1667, 0.2501], ["H", 0.3333, 0.5, 0.2501], ["H", 0.5, 0.8333, 0.2501], ["H", 0.6667, 0.6667, 0.2501], ["H", 0.6667, 0.1667, 0.2501], ["H", 0.8333, 0.5, 0.2501], ["H", 0.0, 0.8333, 0.2501], ["H", 1.0, 0.3333, 0.2501], ["O", 0.3502, 0.8145, 0.9106], ["O", 0.6562, 0.6151, 0.6644], ["O", 0.9933, 0.1427, 0.6636], ["O", 0.583, 0.1547, 0.7282], ["Mg", 0.9788, 0.8619, 0.8561], ["O", 0.0435, 0.6086, 0.7377], ["Si", 0.8766, 0.4506, 0.6423], ["O", 0.2566, 0.8293, 0.9629], ["O", 0.7099, 0.3313, 0.9613], ["O", 0.1266, 0.8324, 0.6187], ["O", 0.3635, 0.9163, 0.7919], ["O", 0.6434, 0.9159, 0.802], ["Mg", 0.035, 0.2825, 0.747], ["Mg", 0.2875, 0.1821, 0.8354], ["O", 0.3387, 0.768, 0.8541], ["Si", 0.6523, 0.6488, 0.6321], ["O", 0.2297, 0.9978, 0.6609], ["Mg", 0.1478, 0.5555, 0.8548], ["O", 0.7038, 0.8253, 0.9649], ["O", 0.6947, 0.8147, 0.6241], ["O", 0.9358, 0.6825, 0.8766], ["O", 0.6571, 0.1608, 0.917], ["O", 0.2927, 0.1407, 0.9657], ["O", 0.3156, 0.075, 0.7628], ["Si", 0.5229, 0.5372, 0.874], ["O", 0.3143, 0.677, 0.747], ["O", 0.7042, 0.2803, 0.8705], ["Mg", 0.3642, 0.4216, 0.9331], ["O", 0.5657, 0.6798, 0.7518], ["O", 0.8503, 0.7101, 0.7025], ["Mg", 0.4395, 0.8185, 0.8162], ["Si", 0.7829, 0.3127, 0.8402], ["O", 0.8441, 0.4984, 0.917], ["O", 0.781, 0.9074, 0.6881], ["Si", 0.155, 0.4634, 0.6393], ["Mg", 0.5521, 0.3808, 0.8133], ["O", 0.1431, 0.1803, 0.7572], ["O", 0.6866, 0.135, 0.774], ["O", 0.8627, 0.9447, 0.8643], ["O", 0.7921, 0.6031, 0.9621], ["O", 0.7667, 0.6213, 0.6169], ["O", 0.2628, 0.8599, 0.7242], ["O", 0.563, 0.4376, 0.8569], ["O", 0.4337, 0.1688, 0.814], ["O", 0.2332, 0.2088, 0.9191], ["Mg", 0.5143, 0.2675, 0.7092], ["Si", 0.3562, 0.1646, 0.652], ["O", 0.1692, 0.015, 0.8087], ["O", 0.5273, 0.0423, 0.621], ["Si", 0.8466, 0.6852, 0.7943], ["O", 0.0129, 0.412, 0.7727], ["O", 0.6652, 0.6874, 0.8674], ["O", 0.9162, 0.1349, 0.7944], ["O", 0.9517, 0.5469, 0.616], ["Mg", 0.7704, 0.5668, 0.8519], ["Si", 0.2922, 0.1187, 0.8995], ["Mg", 0.0157, 0.021, 0.7851], ["O", 0.4929, 0.5254, 0.9621], ["O", 0.1365, 0.3161, 0.6209], ["O", 0.4401, 0.3454, 0.7549], ["O", 0.488, 0.2147, 0.6703], ["Si", 0.6702, 0.168, 0.9497], ["Si", 0.1115, 0.1854, 0.6416], ["O", 0.4628, 0.22, 0.8988], ["O", 0.6877, 0.0814, 0.6662], ["Si", 0.9464, 0.5056, 0.7623], ["Si", 0.8995, 0.8651, 0.6907], ["Mg", 0.4388, 0.9696, 0.7496], ["Mg", 0.7968, 0.9904, 0.6514], ["Mg", 0.6003, 0.5228, 0.7488], ["O", 0.1997, 0.4811, 0.8231], ["O", 0.583, 0.8619, 0.8811], ["O", 0.1941, 0.3174, 0.9613], ["Mg", 0.2099, 0.9741, 0.7053], ["O", 0.7952, 0.1142, 0.619], ["O", 0.5391, 0.8807, 0.727], ["O", 0.4991, 0.5482, 0.6185], ["O", 1.0, 0.4148, 0.6513], ["O", 0.9353, 0.6125, 0.7833], ["Mg", 0.1355, 0.1868, 0.6985], ["O", 0.6383, 0.4675, 0.7099], ["O", 0.7341, 0.16, 0.8265], ["O", 0.3802, 0.5234, 0.8608], ["O", 0.0173, 0.0439, 0.9595], ["O", 0.5269, 0.0601, 0.9642], ["O", 0.9791, 0.5094, 0.9639], ["Mg", 0.6509, 0.6671, 0.9381], ["Si", 0.2021, 0.6947, 0.7274], ["Si", 0.4334, 0.8578, 0.8801], ["O", 0.8801, 0.7233, 0.8265], ["O", 0.0382, 0.9804, 0.706], ["O", 0.9519, 0.8508, 0.6582], ["Si", 0.7304, 0.2223, 0.7451], ["O", 0.7349, 0.3067, 0.6298], ["O", 0.7579, 0.8378, 0.9135], ["Si", 0.2572, 0.5122, 0.6969], ["O", 0.9506, 0.3923, 0.8417], ["O", 0.5091, 0.5309, 0.9076], ["O", 0.8254, 0.5069, 0.6681], ["O", 0.0755, 0.7329, 0.9237], ["Si", 0.32, 0.036, 0.7964], ["O", 0.3011, 0.1738, 0.7155], ["O", 0.3584, 0.366, 0.8172], ["O", 0.8397, 0.1866, 0.7292], ["O", 0.074, 0.0438, 0.6217], ["O", 0.8671, 0.8266, 0.7792], ["O", 0.7917, 0.3904, 0.7499], ["O", 0.4805, 0.0226, 0.8753], ["Si", 0.3548, 0.5051, 0.8262], ["Si", 0.4687, 0.7149, 0.7332], ["Si", 0.5769, 0.1735, 0.8893], ["O", 0.6778, 0.5728, 0.7888], ["Si", 0.9894, 0.615, 0.8998], ["O", 0.7377, 0.4108, 0.8243], ["Mg", 0.8243, 0.9785, 0.9419], ["O", 0.7978, 0.1412, 0.9603], ["O", 0.2229, 0.5807, 0.6161], ["O", 0.2527, 0.2318, 0.6596], ["Si", 0.7234, 0.8444, 0.8808], ["Si", 0.7392, 0.5676, 0.6862], ["O", 0.1627, 0.3656, 0.7131], ["O", 0.3681, 0.1811, 0.6191], ["Si", 0.8409, 0.4953, 0.9499], ["O", 0.2564, 0.4768, 0.6639], ["Mg", 0.6984, 0.021, 0.7052], ["Mg", 0.6398, 0.7436, 0.7894], ["Si", 0.0925, 0.9166, 0.6403], ["Si", 0.7481, 0.0808, 0.7995], ["Si", 0.2988, 0.2046, 0.7495], ["Mg", 0.0216, 0.341, 0.8095], ["O", 0.1966, 0.6195, 0.6977], ["O", 0.2141, 0.0829, 0.8703], ["O", 0.464, 0.6502, 0.8115], ["O", 0.2567, 0.9877, 0.9192], ["Si", 0.2393, 0.8393, 0.9292], ["O", 0.4191, 0.6034, 0.7068], ["Si", 0.177, 0.1661, 0.9514], ["Si", 0.6751, 0.1362, 0.6364], ["O", 0.0806, 0.5499, 0.8905]]}, "definitions": "The barrier for holes is the channel's valence edge less the insulator's, and that for electrons is the insulator's conduction edge less the channel's. By our own rule, the glass's valence edge passes over one filled level for every 20 anions, which in oxides usually puts it 0.2 to 0.7 eV under the highest, and with nitrogen can put it further. Its conduction edge passes over up to as many empty levels that are spread over fewer than ten atoms.", "run_times": ["r²SCAN and HSE06 on the channel's crystal (4 atoms): 11 s on 16 vCPUs (Intel Xeon).", "melt, quench and vibrations of the glass with PET-MAD, 6 runs (117 atoms): 1,470 to 2,475 s each on 4 vCPUs (AMD EPYC, Intel Xeon).", "r²SCAN relaxation of the glass in the DFT code, 6 runs (117 atoms): 83 to 596 s each on 16 vCPUs (AMD EPYC, Intel Xeon).", "levels of the glass in the DFT code, once with HSE06 and twice with dielectric-dependent PBE0, 6 runs (117 atoms): 192 to 571 s each on 16 vCPUs (AMD EPYC, Intel Xeon).", "melt and quench of the insulator on the channel with PET-MAD, 10 runs (307 atoms): 1,361 to 2,527 s each on 16 vCPUs (AMD EPYC, Intel Xeon).", "r²SCAN relaxation of the stack in the DFT code, 10 runs (397 atoms): 345 to 885 s each on 16 vCPUs (AMD EPYC, Intel Xeon)."]}